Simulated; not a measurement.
{"formula": "Gd2OsIrP2O2", "space_group": "P-4m2", "property": "Mössbauer parameters", "of": {"nucleus": "193Ir"}, "method": {"name": "r²SCAN", "program": "dft", "known_error": "These runs use the DFT code's usual PAW data, as the ground state did."}, "notes": ["The hyperfine field rests on the calculated magnetic order, leaves out its orbital and dipolar parts, which can be as large, and isn't given as a value. It has hardly been tested at this nucleus, and may be several times off.", "Spin–orbit coupling is left out, which can move the gradients at and beside Gd, Os and Ir. In our tests it moved some heavy elements' by next to nothing, and Bi's in Bi₂Se₃ by over half.", "The gradients are those of the magnetic state, whose order, uneven filling of the orbitals or slight distortion can give a site a gradient or an asymmetry that the structure's symmetry forbids.", "The remaining notes are on the crystal's structure and ground state.", "r²SCAN can choose the wrong magnetic order in a metal."], "values": {"sites": {"Ir": {"isomer_shift_mm_per_s": -0.44, "quadrupole_splitting_mm_per_s": 2.74, "Vzz_1e21_V_per_m2": 17.7, "asymmetry": 0, "Vzz_axis": "along c", "contact_hyperfine_field_T": null}}}, "structure": {"cell": {"a": 3.98, "c": 8.079}, "sites": [["Gd", "2g", 0, 0.5, 0.3622], ["Os", "1a", 0, 0, 0], ["Ir", "1b", 0.5, 0.5, 0], ["P", "2g", 0, 0.5, 0.8481], ["O", "1c", 0.5, 0.5, 0.5], ["O", "1d", 0, 0, 0.5]], "relaxed_in": "r²SCAN", "starting_structure": "a calculated one from the Open Quantum Materials Database"}, "ground_state": {"method": "r²SCAN", "program": "dft", "energy_above_hull_meV_per_atom": 0, "magnetic_order": "antiferromagnetic"}, "notes_on_the_results": {"notes": ["The parameters are for atoms at rest. Velocities are for the γ ray of 73 keV. The splitting has the sign of eQVzz, for the ground level's tabulated quadrupole moment Q of +751 mb (Stone, IAEA, INDC(NDS)-0833, 2021).", "At Ir the calculation gives a contact hyperfine field of zero.", "By Löwdin's projections in the DFT code, Ir's d orbitals hold 8.11 electrons, and dxy + dx²−y² − (dxz + dyz)/2 − dz² is −0.23, with z along the axis of Vzz. These counts move charge from anions to cations, so they compare only between sites with like neighbours, and to about 0.03 electron. A positive imbalance makes Vzz more positive, but uneven p orbitals, which aren't counted, often outweigh it.", "The isomer shift is against Ir metal, from the density at the nucleus by a straight line that is fitted to the measured shifts of 7 sites. So few sites make the known error itself unsure, and five of them are complex ions, which we calculated in salts of our own choice."]}, "run_times": {"this_property": ["r²SCAN single point with electric field gradients (8 atoms, 3,072 k-points, spin-polarised): 4.3 min on 4 vCPUs (Intel Xeon).", "r²SCAN single point with electric field gradients on a coarser k-mesh as a check (8 atoms, 1,440 k-points, spin-polarised): 3.8 min on 4 vCPUs (Intel Xeon).", "r²SCAN single point (8 atoms, 648 k-points, spin-polarised): 64 s on 16 vCPUs (Intel Xeon).", "Together these used 49 vCPU-minutes."]}}